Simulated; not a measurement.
{"formula": "SrAg2BiF8", "space_group": "P-1", "property": "magnetic moments under pressure", "method": {"name": "r²SCAN, from cells of slightly less and more volume with the shape and atoms relaxed, at 0 K", "program": "dft", "known_error": "In our tests of r²SCAN on three strongly magnetic metals, the net moment's fall with pressure was within 12% of the measured one in two of them, but three times too small in YFe₂, and in 29 crystals whose d ln m/d ln V was 1 or more, another meta-GGA found no magnetic order in half, and typically differed by a factor of two in the rest."}, "notes": ["The values leave out spin–orbit coupling.", "The remaining notes are on the crystal's structure and ground state.", "Without a U, r²SCAN can turn an insulating oxide or halide with moments into a metal.", "r²SCAN can give a metal moments that are too large, or that the real one lacks, and can choose the wrong order."], "caution": "The crystal's structure or ground state is in some doubt; see the notes after the results.", "values": {"log_moment_slope_with_log_volume": 0.39, "hydrostatic_bulk_modulus_GPa": 58.3}, "structure": {"cell": {"a": 4.069, "b": 5.599, "c": 7.982, "alpha": 85.32, "beta": 90.01, "gamma": 87}, "sites": [["Ag", "2i", 0.4927, 0.4965, 0.2446], ["Sr", "1a", 0, 0, 0], ["Bi", "1b", 0, 0, 0.5], ["F", "2i", 0.0287, 0.7571, 0.7518], ["F", "2i", 0.0318, 0.7519, 0.2809], ["F", "2i", 0.4773, 0.2362, 0.4773], ["F", "2i", 0.4791, 0.2548, 0.98]], "relaxed_in": "r²SCAN", "starting_structure": "a calculated one from the Alexandria database"}, "ground_state": {"method": "r²SCAN", "program": "dft", "energy_above_hull_meV_per_atom": 37, "magnetic_order": "ferromagnetic", "kind_of_order_is_decided_in_this_method": false}, "notes_on_the_results": {"notes": ["With 2% less and more volume (steps of 0.02 in ln V), and the shape and atoms relaxed, in the same magnetic order, the pressure changes by +1.23 and −1.10 GPa, which is a bulk modulus of 58.3 GPa. Each 1% of volume changes a by 0.20%, b by 0.43% and c by 0.44%, and the angles too.", "The integral of the spin density's size, which is 0.09 μB per atom, changes by −0.75% when squeezed and by +0.82% when stretched, so d ln m/d ln V is 0.39. The net moment doesn't change.", "The remaining notes are on the crystal's structure and ground state.", "The magnetic order is undecided, since the lowest states are too close to rank with confidence.", "The ground state's Fermi level lies about 0.2 eV above a gap of about 0.4 eV, with 1 electron between them for every 12 atoms, and about 0.2 eV below a gap of about 3.6 eV, with 1 hole between them for every 12 atoms."]}, "run_times": {"this_property": ["r²SCAN relaxation in a fixed cell, 11 runs (12 atoms, 480 k-points, spin-polarised): from 48 s (1 step) to 97 s (5 steps) on 16 vCPUs (AMD EPYC), summing to 13 min."]}}